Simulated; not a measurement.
{"formula": "WSe2", "space_group": "P6_3/mmc", "property": "point defect", "of": {"defect": "interstitial F"}, "method": {"name": "DD-RSH-CAM supercell at one k-point, with the atoms relaxed from where r²SCAN+rVV10 left them after a search in PBEsol, and corrected for its size, with r²SCAN+rVV10's changes of energy in a larger supercell of 114 atoms", "program": "VASP 6.6.1, with our DFT code for the band gap and the permittivities, and pydefect 0.10.1 for the correction", "known_error": "This sort of defect wasn't checked systematically, but donors' levels deeper than 0.1 eV were 0.4 eV from measured ones on average, and anion vacancies' 0.2 eV; those tests had no larger supercell and no relaxation in the hybrid. This method failed a later check on impurities of many sorts, though it would have passed without the cases in Ge. It missed 6 of 24 measured levels, and we allowed at most a fifth. With each missed one put at a band edge, it was off by 19% of the gap on average, and a guess of mid-gap by 28%. That leaves out 82 more, which it hadn't settled or hadn't been run for. Of the 17 in hosts other than Ge it missed 3, and was off by 14%, against that guess's 25%."}, "notes": ["Charges from +1 to −1 were calculated, in a supercell of 54 atoms whose images lie 9.9 Å apart. There, at one mean-value k-point, away from Γ, VASP relaxed eleven defect structures with PBEsol, and then, with r²SCAN+rVV10, the best at each charge that the defect held. A relaxation stops, often at its first step in the second functional, once it is predicted to gain under 4 meV more in the first or 8 meV in the second, and that gain is counted. One that runs out of steps may have up to 50 meV left. The size correction (after Kumagai and Oba) uses a static permittivity of 6.4 to 14.6 by axis.", "Only its likeliest places were calculated, so a lower one may have been missed. Only the nearest neighbours are listed, so longer bonds may be left out.", "A shallow level's depth isn't the hybrid's own, since the model takes its mass and permittivity from the study in r²SCAN.", "The remaining notes are on the crystal's structure and ground state.", "The gap in r²SCAN+rVV10 is typically 20 to 30% too narrow, by our tests."], "caution": "Some of these results are doubtful; see the notes after them.", "structure": {"cell": {"a": 3.3, "c": 13.149}, "sites": [["W", "2c", "1/3", "2/3", 0.25], ["Se", "4f", "1/3", "2/3", 0.6233]], "relaxed_in": "r²SCAN+rVV10", "starting_structure": "a measured one from the Crystallography Open Database"}, "values": {"host_band_gap_eV": 1.52, "stable_charges": [0, -1], "transition_levels": [{"charges": "0/-1", "above_valence_band_eV": 0.09, "below_conduction_band_eV": 1.43, "kind": "shallow acceptor"}]}, "ground_state": {"method": "r²SCAN+rVV10", "program": "our DFT code", "energy_above_hull_meV_per_atom": 0, "magnetic_order": "none"}, "notes_on_the_results": {"notes": ["VASP then relaxed the perfect cell and three of the defect's structures in DD-RSH-CAM, on the same lattice but without dispersion forces. The perfect cell's atoms moved by up to 0.03 Å, which gained 0.22 eV, and the defect's structures were given the same moves beforehand. The valence-band top is the perfect cell's highest level, moved by r²SCAN's step from its k-point to the true top. The gap of 1.52 eV is DD-RSH-CAM's by our DFT code on r²SCAN's structure, plus the 0.02 eV by which relaxing widened it at the cell's k-point. These values leave out spin–orbit coupling, which narrows the ground state's gap by 0.08 eV. DD-RSH-CAM's share of exact exchange falls from 100% at short range to 8% at long range, which is the inverse of the crystal's electronic permittivity, and is half way between at 0.4 Å. Where a band edge is made of d levels whose shell isn't full, DD-RSH-CAM's gap can be far too wide: by 1 to 3 eV in the monoxides from MnO to NiO (Liu et al., 2020, J. Phys.: Condens. Matter 32, 015502). In our tests it is 0.7 eV too wide in TiO₂, whose shell is empty, and in LiCoO₂, whose cobalt has no moment, it is 6.5 eV where HSE06 gives 4.2.", "With r²SCAN+rVV10, VASP also relaxed the states that are stable or nearly so in a larger supercell, of 114 atoms whose images lie 14.4 Å apart, and corrected them likewise. That changed their energies by +0.06 eV at −1. DD-RSH-CAM wasn't run in that cell, and its energies at those charges are given the same changes.", "As the Fermi level rises through the gap, the defect's charge goes from 0 to −1. (0/−1) is shallow: no deeper state of its hole was found, and a hydrogen-like model with a calculated band mass of 0.84 free-electron masses binds it by roughly 0.093 eV. No positive state was found to be stable in the gap (though +1 misses by only 0.09 eV).", "Counting from the valence-band top, the study from r²SCAN+rVV10's energies, in HSE06's gap of 1.5 eV, has (0/−1) shallow, about 0.093 eV from the valence-band top by a hydrogen-like model.", "At a charge of −1, it has 6 Se at 2.56 to 2.60 Å.", "At a charge of +1 it can rearrange, but the best such structure that was found misses being stable by 0.09 eV where it comes nearest: it has 1 Se at 1.72 Å.", "In DD-RSH-CAM some of the charge is in a band at a charge of 0, so that state is left out.", "The defect's own relaxation in DD-RSH-CAM gained 0.10 eV at +1 and 0.00 eV at −1.", "These further numbers aren't settled. A state at a charge of 0 isn't counted, since some of the charge is in a band. If it is counted, then by DD-RSH-CAM's own states, at +1, 0 and −1, (0/−1) lies 0.07 eV above the valence-band top. The energy of so spread a hole depends on the cell. At its one k-point, the perfect crystal's highest filled level lies 0.25 eV below the valence-band top, and the hole gains up to 0.15 eV by exchange with itself.", "The functionals r²SCAN+rVV10, HSE06 and DD-RSH-CAM agree that this defect can turn negative (an acceptor level), and that it is stable at a charge of 0 and −1. A level counts here however deep it is, and needn't dope the crystal. The one level that can be compared is (0/−1): r²SCAN+rVV10, HSE06 and DD-RSH-CAM make it shallow by the same hydrogen-like model, and differ by under 1% of the gap. These results aren't independent: each hybrid starts from r²SCAN+rVV10's structures and spins and tries no other charge, and r²SCAN+rVV10 takes HSE06's band edges.", "Across a series of dopants between the atoms in this crystal, r²SCAN+rVV10, HSE06 and DD-RSH-CAM mostly agree on the trend of the levels that all three give as values. Among 8 dopants, 18 pairs of those levels have the same charges and lie at least 5% of the gap apart in some functional, and all three put 17 of these pairs in the same order. That leaves out any level that one of them doesn't settle, on which they may agree less. On whether a dopant can turn positive, negative, both or neither anywhere in the gap, they agree for 10 of the 11 whose stable charges all three give."]}, "run_times": {"this_property": ["Our DFT code, r²SCAN DFPT permittivity and Born charges with their ground state (6 atoms, 128 k-points, further k-points of its own for the field's response): 41 s on 4 vCPUs (Intel Xeon).", "Our DFT code, RPA@r²SCAN dielectric matrix at one q-point with its ground state (6 atoms, 9 k-points, 1,113 empty bands, 150 eV screening cutoff): 21 s on 16 vCPUs (Intel Xeon).", "Our DFT code, DD-RSH-CAM single point (6 atoms, 128 k-points): 33 s on 16 vCPUs (Intel Xeon).", "Our DFT code, DD-RSH-CAM's screened stand-in single point with band energies (6 atoms, 128 k-points, bands at 3 k-points): 23 s on 16 vCPUs (AMD EPYC).", "Our DFT code, r²SCAN single point, 2 runs (6 atoms): 4 s (363 k-points) and 6 s (98 k-points) on 4 vCPUs.", "Our DFT code, r²SCAN single point with band energies, 3 runs (6 atoms): from 4 s (98 k-points, bands at 27 k-points) to 15 s (243 k-points, bands at 4 k-points) on 4 vCPUs, summing to 28 s.", "Our DFT code, HSE06 single point with band energies (6 atoms, 128 k-points, bands at 3 k-points): 21 s on 16 vCPUs (AMD EPYC).", "Our DFT code, r²SCAN DFPT Γ-point phonons, permittivity and Born charges with their ground state (6 atoms, 128 k-points, further k-points of its own for the field's response): 44 s on 4 vCPUs (AMD EPYC 9R45).", "pydefect, finite-size charge corrections, 14 runs: 2 to 3 s each on 4 vCPUs, summing to 34 s.", "Its runs, timed or not, include those on the perfect crystal, and the semilocal search for the defect's structures."]}}